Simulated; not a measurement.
{"formula": "TiFeIr6", "space_group": "P4/mmm", "property": "Bader charges", "method": {"name": "r²SCAN, with Bader's analysis of the density", "program": "our DFT code", "known_error": "In our tests on over 100 crystals, our DFT code's and VASP's mean charges of an element differed by 0.01 e in the median, and by about 0.3 e at most, in perchlorates, where our DFT code's match a calculation with all the electrons."}, "notes": ["A Bader charge is not an oxidation state: in a salt it's usually smaller, and in an alloy it also counts how the atoms share the space.", "Our own script averages the atoms' charges, and gives any maximum of the density on a bond between two like atoms of a non-metal or metalloid to those atoms.", "Electrons between the atoms, as in an electride, count as an atom's unless the density has a maximum there.", "The values leave out spin–orbit coupling.", "The remaining notes are on the crystal's structure and ground state.", "r²SCAN puts the magnetic metals Cr, Fe and Co too low in energy beside many of their compounds, so one that has been made can seem unstable, most of all where that element is among its competing phases.", "r²SCAN can give a metal moments that are too large, or that the real one lacks, and can choose the wrong order."], "values": {"mean_charges_e": {"Ti": 1.64, "Fe": 0.92, "Ir": -0.43}, "mean_basin_volumes_Å3": {"Ti": 8.3, "Fe": 9.0, "Ir": 15.9}}, "structure": {"cell": {"a": 5.422, "c": 3.825}, "sites": [["Ti", "1a", 0, 0, 0], ["Fe", "1c", 0.5, 0.5, 0], ["Ir", "2f", 0, 0.5, 0], ["Ir", "4k", 0.254, 0.254, 0.5]], "relaxed_in": "r²SCAN", "starting_structure": "a calculated one from the Alexandria database"}, "ground_state": {"method": "r²SCAN", "program": "our DFT code", "energy_above_hull_meV_per_atom": 19, "magnetic_order": "antiferromagnetic"}, "run_times": {"this_property": ["Our DFT code, r²SCAN single point with Bader charges (16 atoms, 448 k-points, spin-polarised): 73 s on 16 vCPUs (AMD EPYC)."]}}